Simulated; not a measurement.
{"material": "amorphous In₅₄Sn₄₆ oxide", "nominal_atomic_percent": {"In": 19.78, "O": 63.37, "Sn": 16.85}, "how_its_cells_were_made": "The learned potential PET-MAD-S 1.6 cooled 6 melts of about 101 atoms (starting temperature 3500 to 4000 K) at 77 to 250 K/ps, with its pressure corrected to DFT's, to 45% of their starting temperature, and then to 300 K in a few ps. VASP, in r²SCAN+rVV10 without spin, then relaxed each glass's atoms and volume at 0 K. Springs kept the hot anions from pairing. So fast a quench leaves more disorder than a real glass has, and the composition may really crystallise or unmix.", "cell": "Number 2 of 6. One cell's values scatter about the glass's.", "atoms_in_the_cell": {"In": 20, "O": 64, "Sn": 17}, "structure": {"method": "A learned potential's quench, last relaxed in r²SCAN+rVV10 by our DFT code.", "cubic_cell_side_angstrom": 10.929, "positions_angstrom": {"In": [[3.92, 3.46, 6.65], [1.93, 3.89, 3.67], [8.44, 8.42, 10.45], [10.89, 7.38, 1.95], [1.51, 7.2, 4.98], [9.05, 6.87, 7.56], [5.01, 9.12, 5.11], [6.71, 5.06, 6.47], [6.1, 5.89, 9.65], [0.02, 10.27, 10.56], [10.37, 2.52, 1.47], [2.92, 9.06, 2.64], [2.27, 10.19, 7.38], [1.32, 2.38, 9.31], [0.3, 10.57, 4.15], [7.83, 5.22, 1.84], [9.41, 2.68, 7.2], [4.57, 5.77, 3.82], [5.7, 0.47, 1.73], [3.27, 8.9, 10.56]], "O": [[4.81, 5.2, 7.72], [8.66, 1.22, 0.71], [5.05, 2.18, 7.87], [7.64, 5.36, 8.28], [0.57, 10.67, 6.13], [3.49, 4.66, 2.47], [9.12, 10.09, 9.41], [4.11, 1.82, 2.39], [9.24, 9.78, 3.91], [0.69, 1.26, 0.09], [5.49, 1.62, 5.14], [10.72, 3.66, 5.58], [2.17, 0.18, 3.22], [3.24, 2.44, 10.85], [0.77, 5.63, 3.55], [5.83, 2.02, 0.1], [3.91, 9.54, 8.69], [2.09, 3.42, 7.68], [6.26, 3.63, 2.41], [3.54, 10.52, 5.74], [1.41, 2.67, 2.14], [2.81, 2.6, 5.02], [9.74, 5.98, 0.98], [6.16, 0.09, 8.96], [7.44, 2.9, 6.18], [3.98, 7.1, 9.53], [6.24, 6.28, 2.79], [0.99, 8.55, 3.44], [6.37, 10.15, 6.46], [4.36, 8.22, 1.34], [4.15, 10.87, 0.31], [7.24, 1.11, 3.1], [5.25, 4.32, 5.12], [6.7, 8.68, 3.9], [9.37, 3.91, 2.69], [1.85, 9.92, 0.86], [7.79, 2.28, 8.59], [0.72, 9.66, 8.7], [2.25, 8.13, 6.66], [9.31, 6.93, 3.55], [9.82, 7.05, 9.46], [4.4, 4.94, 10.77], [1.85, 6.03, 8.46], [7.64, 6.89, 6.01], [2.67, 0.87, 8.75], [3.63, 7.61, 4.12], [9.81, 9.16, 1.1], [10.36, 0.8, 2.7], [7.2, 7.1, 0.56], [7.84, 4.67, 4.53], [10.69, 1.45, 8.26], [6.92, 7.91, 9.02], [7.11, 4.45, 10.92], [9.61, 3.38, 10.62], [8.68, 0.68, 6.62], [1.76, 7.22, 0.55], [7.08, 9.82, 1.31], [10.23, 4.51, 8.17], [1.12, 4.39, 10.48], [9.35, 8.77, 6.62], [2.58, 5.45, 5.83], [5.07, 7.8, 6.76], [4.65, 10.27, 3.27], [10.67, 6.29, 6.04]], "Sn": [[2.59, 5.76, 10.39], [3.49, 6.78, 7.48], [8.67, 10.79, 2.25], [6.22, 8.09, 2.0], [6.81, 2.86, 4.19], [0.9, 4.84, 6.99], [10.04, 10.47, 7.59], [4.47, 1.13, 9.56], [6.72, 1.17, 7.14], [2.37, 1.06, 1.28], [10.21, 5.2, 10.12], [8.43, 8.26, 4.85], [9.82, 5.06, 4.33], [5.79, 9.2, 8.11], [3.76, 0.98, 4.33], [4.63, 3.48, 1.2], [7.74, 2.58, 10.48]]}}, "density": {"method": "The volume that VASP's r²SCAN+rVV10 gave after the learned potential's quench.", "known_error": "It was 4% from the measured density (root mean square) in 45 oxide glasses and dense films.", "g_per_cm3": 6.79}, "thermal_conductivity": {"method": "Calculated by the harmonic theory of Allen and Feldman, in r²SCAN+rVV10 without spin, by our plane-wave PAW DFT code. That relaxed the cell's atoms again at its volume, to 0.003 eV/Å, and found its force constants by perturbation theory, at 500 eV and Γ. They were interpolated to 4×4×4 wavevectors, with the long-ranged forces of the Born charges. A mode's diffusivity sums its couplings to the others by the heat flux, and we gave that sum's delta function a Gaussian's standard deviation of 1 meV, which is four spacings of the lower half of the modes. The modes have Bose–Einstein statistics, and the structure is frozen at every temperature. Anharmonicity, the long free paths of sound waves, any electrons' heat and a film's interfaces are left out.", "known_error": "It usually reads low, and it failed its check on films. For about 55 bulk oxide glasses at room temperature, it gave a median 0.8 of the measured value, and 0.65 to 1.1 for eight in ten. About a quarter of those were measured as diffusivities, which we multiplied by our own heat capacities. For 19 oxide and nitride films the median was 0.8 too, but that range was 0.5 to 1.6, and it predicted the changes between one laboratory's films no better than assuming none. In–Zn and In–Ga–Zn oxides read 0.45 to 0.75, and no oxide of Hf or Zr could be checked. Other temperatures are nearly unchecked, and the cold values can be much lower still, as Si₃N₄'s was at 100 K.", "at_300_k_w_per_m_k": 0.829, "along_x_y_and_z_at_300_k_w_per_m_k": [0.832, 0.817, 0.837], "by_temperature_w_per_m_k": {"100 K": 0.458, "150 K": 0.605, "200 K": 0.708, "250 K": 0.779, "300 K": 0.829, "400 K": 0.889, "500 K": 0.922, "600 K": 0.941}}, "dielectric_response": {"method": "Perturbation theory in r²SCAN+rVV10 by our DFT code, on a shifted 2×2×2 mesh, with the ions' part from the harmonic modes at Γ. One soft mode can dominate that part in a cell.", "known_error": "These weren't themselves checked against measurements. In 356 oxide cells both constants were a median 2% above those of a method in VASP, whose static constant erred by about 25% against measured oxides. That one was 1.6 to 1.8 times too high for five of nine films with much La or Zr, and only 0.4 to 0.6 of the four highest measured constants, those of Nb₂O₅, SrTa₂O₆, LaLuO₃ and a bismuth borate.", "electronic_dielectric_constant": 4.42, "static_dielectric_constant": 17.0, "mean_born_charges_e": {"In": 3.35, "O": -2.12, "Sn": 4.05}}, "notes_on_the_results": {"remarks": ["1 of the 6 melts showed Bragg peaks at first, and ended amorphous only when cooled again, faster."]}, "run_times": ["r²SCAN+rVV10 relaxation, perturbation theory with a field and Allen–Feldman sums in our DFT code (101 atoms): 701 s on 16 vCPUs (AMD EPYC)."]}